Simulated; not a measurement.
{"formula": "Zr(SeO3)2", "space_group": "P-3m1", "property": "effective masses", "method": {"name": "r²SCAN+rVV10 without spin–orbit coupling or phonons, as the bare bands' conductivity masses, averaged over each edge's carriers at 300 K", "program": "The DFT code and BoltzTraP2 26.3.1", "known_error": "In our tests against HSE06 with spin–orbit coupling, r²SCAN's mean masses were 8% off for the electrons of 12 semiconductors and 13% off for the holes of nine, which were mostly too light."}, "notes": ["A carrier's mass is the harmonic mean over directions.", "The distance to the next band is the least at one k-point, among the states within 0.1 eV of the edge.", "The remaining notes are on the crystal's structure and ground state.", "The gap in r²SCAN+rVV10 is typically 20 to 30% too narrow, by our tests."], "structure": {"cell": {"a": 5.553, "c": 5.243}, "sites": [["Zr", "1a", 0, 0, 0], ["Se", "2d", "1/3", "2/3", 0.3681], ["O", "6i", 0.176, 0.824, 0.2264]], "relaxed_in": "r²SCAN+rVV10", "starting_structure": "a calculated one from the Alexandria database"}, "values": {"electron_mass_mₑ": 1.1, "electron_masses_by_direction_mₑ": {"in the ab plane": 1.0, "along c": 1.4}, "electron_density_of_states_mass_mₑ": 2.4, "effective_density_of_conduction_states_at_300_K_per_cm3": 9.3e+19, "conduction_bottom_at": "Γ", "distance_to_the_next_conduction_band_eV": 0.0, "hole_mass_mₑ": 2.2, "hole_masses_by_direction_mₑ": {"in the ab plane": 1.7, "along c": 6.0}, "hole_density_of_states_mass_mₑ": 2.3, "effective_density_of_valence_states_at_300_K_per_cm3": 8.8e+19, "valence_top_at": "A", "distance_to_the_next_valence_band_eV": 0.11}, "ground_state": {"method": "r²SCAN+rVV10", "program": "dft", "energy_above_hull_meV_per_atom": 42, "magnetic_order": "none"}, "notes_on_the_results": {"notes": ["Two bands meet at the conduction bottom, to within 5 meV.", "The remaining notes are on the crystal's structure and ground state.", "The crystal lies 42 meV per atom above another structure of this formula, one built by analogy with a form of TiSe₂O₆, in space group P2_1/c."]}, "run_times": {"this_property": ["r²SCAN+rVV10 single point with band energies (9 atoms, 80 k-points, bands at 62 k-points): 9 s on 4 vCPUs (AMD EPYC).", "r²SCAN+rVV10 single point with band energies, 4 runs (9 atoms, 80 k-points): from 7 s (bands at 293 k-points) to 10 s (bands at 320 k-points) on 16 vCPUs (AMD EPYC), summing to 32 s.", "BoltzTraP2, band interpolation and Boltzmann transport (9 atoms, 5 bands, 569 irreducible k-points): 9 s on 4 vCPUs (AMD EPYC).", "Together these used 9.7 vCPU-minutes."]}}